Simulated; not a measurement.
{"formula": "Ba8HfTi7O24", "space_group": "I4mm", "property": "vacancy", "of": {"defect": "Hf vacancy", "charge": 0}, "method": {"name": "r²SCAN supercell, relaxed in a fixed cell", "program": "dft", "known_error": "In 25 pure metals the vacancy's energy was 0.3 eV from the measured one on average and up to 1.1 eV off, and five vacancies other than O's in compounds with a gap were 0.2 to 1.1 eV too low; no alloy or metallic compound was checked, and of magnetic compounds only two oxides, whose O vacancies were 0.3 and 0.9 eV too high."}, "notes": ["Those differ slightly, which adds to the error of any difference between the runs, and can by itself fail a check.", "It is in a supercell of 80 atoms that repeats every 10.0 Å.", "In the compound the chemical potential of Hf is at most its element's, and wherever it is lower, the vacancy costs less by as much.", "Only the neutral defect was calculated, though in a crystal with a gap a charged one may cost less.", "The values leave out spin–orbit coupling.", "The remaining notes are on the crystal's structure and ground state.", "The gap in r²SCAN is typically 20 to 30% too narrow, by our tests."], "caution": "Some of these results are doubtful; see the notes after them.", "values": {"formation_energy_with_its_atom_put_in_its_element_eV": 14.85, "the_same_with_no_atom_moved_eV": 18.08, "element_as": "hcp Hf (space group P6_3/mmc)", "change_of_net_moment_muB": 2.0}, "structure": {"cell": {"a": 8.004, "c": 16.408}, "sites": [["Ba", "8c", 0.2456, 0.2456, 0], ["Ba", "8c", 0.2483, 0.2483, 0.2525], ["Hf", "2a", 0, 0, 0.6262], ["Ti", "2a", 0, 0, 0.1311], ["Ti", "2a", 0, 0, 0.3797], ["Ti", "2a", 0, 0, 0.877], ["Ti", "4b", 0, 0.5, 0.1319], ["Ti", "4b", 0, 0.5, 0.3809], ["O", "2a", 0, 0, 0.2435], ["O", "2a", 0, 0, 0.4927], ["O", "2a", 0, 0, 0.7496], ["O", "2a", 0, 0, 0.9913], ["O", "4b", 0, 0.5, 0.2432], ["O", "4b", 0, 0.5, 0.4914], ["O", "8d", 0.2488, 0, 0.3715], ["O", "8d", 0.2488, 0, 0.1221], ["O", "8d", 0.2513, 0, 0.8718], ["O", "8d", 0.2582, 0, 0.6202]], "relaxed_in": "r²SCAN", "starting_structure": "an ordered model of a disordered alloy, made by putting other elements into a structure from the Materials Project or the Crystallography Open Database and relaxing it with the learned potential PET-OMat"}, "ground_state": {"method": "r²SCAN", "program": "dft", "energy_above_hull_meV_per_atom": 6, "magnetic_order": "none"}, "notes_on_the_results": {"notes": ["Relaxing moves the nearest atoms: 6 O by between 1.19 Å inwards and 0.18 Å outwards. The distances that shorten by 0.4 Å or more, to under 3.6 Å, are 1 O–O from 2.96 to 1.24 Å, 2 O–O from 2.92 to 2.44 Å and 1 O–O from 4.13 to 2.98 Å.", "The crystal's gap in r²SCAN is 2.25 eV, and the vacancy leaves 2.0 empty states in it, about 0.5 eV above the valence band.", "Many real oxides, nitrides and halides trap a hole on one or two anions beside a cation's vacancy, and a functional without exact exchange tends to spread it. So such a vacancy's empty levels may lie much deeper in the gap, and nothing here shows that it is a shallow acceptor.", "The vacancy is set against the supercell relaxed without it, which lies 0.18 eV under the undistorted crystal. A learned potential (PET-OMat) gave DFT its first guess. It finds the crystal itself ready to distort, as DFT does, so it didn't look for other minima, and one may be lower. Five further starting structures for DFT had a new bond or two between the vacancy's anions. One of those gave the lowest form. Its lead over the other forms may include the crystal's own gain. Also relaxed: the same site from a starting structure with bonded anions, 0.07 eV higher (its largest move is O's 0.95 Å and its shortest new contact is O–O at 1.22 Å); the same site from a starting structure with bonded anions, 0.17 eV higher (its largest move is O's 1.70 Å, its shortest new contact is O–O at 1.45 Å and its highest filled level lies about 0.5 eV above the valence band); the same site from its first guess, 0.95 eV higher (its largest move is O's 0.30 Å); the same site from a starting structure with bonded anions, 2.34 eV higher; the same site from a starting structure with bonded anions, 2.65 eV higher."]}, "run_times": {"this_property": ["The learned potential PET-OMat, relaxations of a supercell with a vacancy (79 atoms, 1 defect position): 39 s on 16 vCPUs (AMD EPYC).", "r²SCAN relaxation in a fixed cell, 12 runs (8 k-points): from 31 s (79 atoms, 5 steps) to 3.1 min (79 atoms, spin-polarised, 10 steps) on 16 vCPUs (AMD EPYC), summing to 21 min.", "r²SCAN single point, 21 runs: from 32 s (79 atoms, 8 k-points) to 3.0 min (79 atoms, 8 k-points, spin-polarised) on 16 vCPUs (AMD EPYC), summing to 23 min.", "r²SCAN single point, 2 runs (40 atoms): 27 s (16 k-points) and 32 s (32 k-points) on 4 vCPUs (AMD EPYC).", "r²SCAN single point (79 atoms, 8 k-points, spin-polarised): 2.2 min on 16 vCPUs (AMD EPYC).", "Together these used 13 vCPU-hours.", "Its runs, timed or not, include those on the perfect crystal, but not any shared ones behind its element's energy."]}}